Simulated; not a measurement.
{"formula": "GdFe3(BO3)4", "space_group": "R32", "property": "the gap and the moments in a hybrid functional", "method": {"name": "a hybrid functional, starting from the crystal as relaxed in r²SCAN+U (U = 2.5 eV on Fe)", "program": "dft", "settings": {"hybrid": "r2SCANh"}, "run_in": "r²SCANh", "as_run": ["The DFT code calculated the crystal as relaxed in r²SCAN+U, with no atom moved and in its magnetic order, in r²SCANh, which has 10% exact exchange at every range, with the rest of exchange and correlation from r²SCAN."], "in_general": "Bands and any moments are made self-consistent in the hybrid from the ground state's magnetic order, with atoms held and without spin–orbit coupling. The less a crystal screens, the more exact exchange it needs. In our tests against 125 nonmagnetic solids' measured gaps, HSE06 was mostly nearer where PBE0 gave under 5 eV, which averaged 0.5 too wide. PBE0 was nearer above. Beyond 6.5 eV both fell short. The DFT code gives the levels and the moments, and our own scripts find the band edges among them."}, "notes": ["The DFT code calculated the crystal as relaxed in r²SCAN+U, with no atom moved and in its magnetic order, in r²SCANh, which has 10% exact exchange at every range, with the rest of exchange and correlation from r²SCAN."], "values": {"band_gap_by_r²SCANh_in_eV": 3.22}, "structure": {"cell": {"a": 9.578, "c": 7.6}, "sites": [["Gd", "3a", 0, 0, 0], ["Fe", "9d", 0.5488, 0, 0], ["B", "3b", 0, 0, 0.5], ["B", "9e", 0.4489, 0, 0.5], ["O", "9e", 0.5923, 0, 0.5], ["O", "9e", 0.8562, 0, 0.5], ["O", "18f", 0.0237, 0.2112, 0.1826]], "relaxed_in": "r²SCAN+U (U = 2.5 eV on Fe)", "starting_structure": "a measured one from the Crystallography Open Database"}, "notes_on_the_results": {"notes": ["Band gap (r²SCANh): 3.22 eV, indirect. The least direct gap is 3.24 eV. That is in the zone of the magnetic cell, which is twice as large as the crystal's primitive cell and folds its bands. r²SCAN+U's own gap is 2.67 eV, and its least direct gap is 2.69 eV.", "Moments in r²SCANh: Gd 6.92 (6.90 before), Fe 4.05 (4.04 before) μB, with a net moment of 0.00 μB per formula unit."]}, "run_times": {"this_calculation": ["r²SCANh single point with band energies (40 atoms, 3×3×3 k-mesh, bands at 3 k-points, spin-polarised): 2.0 min on 16 vCPUs (AMD EPYC)."]}}